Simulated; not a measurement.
{"formula": "Y3IrPd2", "space_group": "Cmmm", "property": "electric field gradients and quadrupole couplings", "method": {"name": "r²SCAN", "program": "our DFT code", "known_error": "These runs use's own PAW data, which differ from the ground state's."}, "notes": ["The gradients are for atoms at rest. Vzz is the tensor's principal value of largest size. A coupling is the size of eQVzz/h, for the isotope's tabulated quadrupole moment Q (Stone, IAEA, INDC(NDS)-0833, 2021). A site's number counts its element's sites in the structure's order.", "Spin–orbit coupling is left out, which can move the gradients at and beside Ir. In our tests it moved some heavy elements' by next to nothing, and Bi's in Bi₂Se₃ by over half."], "caution": "Some of these results are doubtful; see the notes after them.", "values": {"sites": {"Y1": {"Vzz_1e21_V_per_m2": 1.82, "asymmetry": 0.92}, "Y2": {"Vzz_1e21_V_per_m2": 1.18, "asymmetry": 0.37}, "Ir": {"Vzz_1e21_V_per_m2": 1.63, "asymmetry": 0.15, "Vzz_axis": "along c", "isotope": "191Ir", "quadrupole_coupling_size_MHz": 32.1, "highest_NQR_line_MHz": 16.1}, "Pd1": {"Vzz_1e21_V_per_m2": 2.94, "asymmetry": 0.15, "isotope": "105Pd", "quadrupole_coupling_size_MHz": 46.9, "highest_NQR_line_MHz": 14.0}, "Pd2": {"Vzz_1e21_V_per_m2": 0.9, "asymmetry": 0.91, "isotope": "105Pd", "quadrupole_coupling_size_MHz": 14.3, "highest_NQR_line_MHz": 3.84}, "Pd3": {"Vzz_1e21_V_per_m2": -1.52, "asymmetry": 0.58, "isotope": "105Pd", "quadrupole_coupling_size_MHz": 24.3, "highest_NQR_line_MHz": 6.88}}}, "structure": {"cell": {"a": 4.898, "b": 14.696, "c": 6.968}, "sites": [["Y", "4k", 0, 0, 0.2446], ["Y", "8n", 0, 0.3311, 0.2419], ["Ir", "4i", 0, 0.1643, 0], ["Pd", "2b", 0.5, 0, 0], ["Pd", "2c", 0.5, 0, 0.5], ["Pd", "4j", 0, 0.1673, 0.5]], "relaxed_in": "r²SCAN", "starting_structure": "a calculated one from the Alexandria database"}, "ground_state": {"method": "r²SCAN", "program": "our DFT code", "energy_above_hull_meV_per_atom": 18, "magnetic_order": "none"}, "notes_on_the_results": {"notes": ["By Löwdin's projections in our DFT code, Ir's d orbitals hold 8.16 electrons, and dxy + dx²−y² − (dxz + dyz)/2 − dz² is −0.02, with z along the axis of Vzz. These counts move charge from anions to cations, so they compare only between sites with like neighbours, and to about 0.03 electron. A positive imbalance makes Vzz more positive, but uneven p orbitals, which aren't counted, often outweigh it.", "The gradient at Pd1, Pd2 and Pd3 is what is left of large parts that cancel. In our repeats of gradients over 0.3 × 10²¹ V/m² that passed our other checks, our DFT code's and VASP's sizes differed by over a quarter at 3 of 36 sites of Pd.", "The gradient at Ir is less sure than the known error says.", "At Y1, Y2, Pd1, Pd2 and Pd3, a coarser mesh of k-points may change the gradient by up to a quarter, or by 0.04 × 10²¹ V/m² where it is small.", "Where the asymmetry is near 1, Vzz's sign and axis say little."]}, "run_times": {"this_property": ["Our DFT code, r²SCAN single point with electric field gradients (12 atoms, 756 k-points): 42 s on 4 vCPUs (Intel Xeon).", "Our DFT code, r²SCAN single point with electric field gradients on a coarser k-mesh as a check (12 atoms, 360 k-points): 68 s on 4 vCPUs (Intel Xeon).", "Our DFT code, r²SCAN single point (12 atoms, 360 k-points): 17 s on 16 vCPUs (AMD EPYC).", "Together these used 12 vCPU-minutes."]}}